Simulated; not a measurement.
{"formula": "AgSn2(PO4)3", "space_group": "R-3c", "property": "Mössbauer parameters", "of": {"nucleus": "119Sn"}, "method": {"name": "r²SCAN", "program": "dft", "known_error": "In our tests its isomer shifts missed 27 measured ones by 0.12 mm/s on average, and its splittings were typically a quarter off, and too large for tin(II)."}, "notes": ["The parameters are for atoms at rest. Velocities are for the γ ray of 23.87 keV. The splitting has the sign of eQVzz, for the excited level's tabulated quadrupole moment Q of −132 mb (Stone, IAEA, INDC(NDS)-0833, 2021).", "The isomer shift is against CaSnO₃ or SnO₂, from the density at the nucleus by a straight line that is fitted to the measured shifts of 27 sites. How well it ranks similar crystals hasn't been tested.", "Spin–orbit coupling is left out, which can move the gradients at and beside Sn. In our tests it moved some heavy elements' by next to nothing, and Bi's in Bi₂Se₃ by over half.", "The remaining notes are on the crystal's structure and ground state.", "r²SCAN puts Cu's and Ag's filled d levels too high, so such a compound's gap is typically 0.8 to 1.5 eV too narrow, and can close."], "structure": {"cell": {"a": 8.658, "c": 22.618}, "sites": [["Ag", "6b", 0, 0, 0], ["Sn", "12c", 0, 0, 0.147], ["P", "18e", 0.2915, 0, 0.25], ["O", "36f", 0.0232, 0.1899, 0.9114], ["O", "36f", 0.0275, 0.2089, 0.1942]], "relaxed_in": "r²SCAN", "starting_structure": "a calculated one from the Materials Cloud three-dimensional crystals database, as copied in the data set Massive Atomic Diversity"}, "values": {"sites": {"Sn": {"isomer_shift_mm_per_s": -0.37, "quadrupole_splitting_mm_per_s": 0.02, "Vzz_1e21_V_per_m2": -0.23, "asymmetry": 0, "Vzz_axis": "along c"}}}, "ground_state": {"method": "r²SCAN", "program": "dft", "energy_above_hull_meV_per_atom": 0, "magnetic_order": "none"}, "notes_on_the_results": {"notes": ["By Löwdin's projections, Sn's valence shell holds 0.73 s and 1.38 p electrons, of which the p orbital along the axis of Vzz holds 0.47 electrons, and the two across it 0.46 each on average. These counts move charge from anions to cations, so they compare only between sites with like neighbours, and to about 0.03 electron. In our tests an imbalance of under 0.2 electron followed the gradient poorly. In a few test crystals an s electron was worth about +3.6 mm/s of shift, and a p electron −0.4."]}, "run_times": {"this_property": ["r²SCAN single point with electric field gradients (36 atoms, 108 k-points): 10 s on 16 vCPUs (AMD EPYC).", "r²SCAN single point (36 atoms, 108 k-points): 15 s on 16 vCPUs (AMD EPYC).", "Together these used 6.7 vCPU-minutes."]}}